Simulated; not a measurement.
{"formula": "MgTiPdIn", "space_group": "P4mm", "property": "magnetic ground state among collinear orders", "method": {"name": "r²SCAN", "program": "dft", "known_error": "On metals with no moment on V to Ni or in an f shell in our tests, it told rightly whether a magnet has a net moment or is an antiferromagnet in 4 of 7, gave moments to 7 of 18 that have no magnetic order, and made weak magnets' moments several times too large. Its competing phases and elements may have used any of our builds. Put on one zero, their energies agreed within 0.13 meV per atom in nine of ten, but about one magnetic run in fifty ended in another state."}, "notes": ["The moments are spins alone, and a site's is that within a sphere whose radius is about 0.4 of its atom's shortest bond.", "The polarisation is averaged over about 0.1 eV.", "r²SCAN can give a metal moments that are too large, or that the real one lacks, and can choose the wrong order."], "caution": "Some of these results are doubtful; see the notes after them.", "values": {"magnetic_order": "ferromagnetic", "kind_of_order_is_decided_in_this_method": false, "net_moment_μB_per_formula_unit": 1.04, "magnetisation_T": 0.17, "site_moments_μB": {"Ti": 0.76, "Pd": 0.07}, "spin_polarisation_at_fermi_level_percent": 20, "list_of_orders": [{"order": "parallel spins", "energy_meV_per_magnetic_atom": 0}, {"order": "spins opposed in none of the Ti–Ti pairs at 3.06 Å, none at 4.33 Å and all at 7.76 Å", "energy_meV_per_magnetic_atom": 5.2}, {"order": "spins opposed in 1/4 of the Ti–Ti pairs at 3.06 Å, half at 4.33 Å and all at 7.76 Å", "energy_meV_per_magnetic_atom": 18.5}, {"order": "spins opposed in half of the Ti–Ti pairs at 3.06 Å, all at 4.33 Å and all at 7.76 Å (0.5 μB on Ti)", "energy_meV_per_magnetic_atom": 35}]}, "structure": {"cell": {"a": 3.059, "c": 7.768}, "sites": [["Mg", "1a", 0, 0, 0], ["Ti", "1a", 0, 0, 0.429], ["Pd", "1b", 0.5, 0.5, 0.2167], ["In", "1b", 0.5, 0.5, 0.7004]], "relaxed_in": "r²SCAN", "starting_structure": "a calculated one from the Alexandria database"}, "ground_state": {"method": "r²SCAN", "program": "dft", "energy_above_hull_meV_per_atom": 66}, "notes_on_the_results": {"notes": ["By their coarse meshes of k-points, the list's energies can be several meV off.", "The magnetic order is undecided, since the lowest states are too close to rank with confidence. One of them has opposed spins and no net moment, and the values are for another.", "This is the lowest state found from nine collinear starts. The list's distances and energies, per Ti, are from rougher runs with fewer k-points, on the structure relaxed from parallel spins. With the two compared states relaxed and with the full k-points, the best other state lies 2.4 meV per Ti higher. The list leaves out further states, from +37 up."]}}